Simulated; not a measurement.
{"formula": "Y2Sc5", "space_group": "C2/m", "property": "relaxed structure and formation energy", "method": {"name": "r²SCAN", "program": "dft", "known_error": "On alloys and other crystals with few anions or none in our tests, it missed measured formation enthalpies by 0.05 eV per atom and volumes by 1.5% on average. Its competing phases and elements may have used any of our builds. Put on one zero, their energies agreed within 0.13 meV per atom in nine of ten, but about one magnetic run in fifty ended in another state."}, "notes": ["A learned potential took the relaxation's first steps, and DFT finished it. No distortion of lower symmetry was looked for, except any that an order of spins or orbitals brings, so the crystal may be unstable against one.", "The hull is built from a list of measured and predicted phases of these elements, in the same method. Most of those were relaxed by a learned potential and then loosely by DFT, which in a few left the potential's cell as it was.", "In our tests the cohesive energies of 22 transition metals missed by 0.4 eV per atom on average, and a compound carries its elements' errors in proportion.", "The states at the Fermi level are averaged over about 0.1 eV.", "A label such as Sc1 counts that element's sites, in the structure's order.", "The formation energy is relative to hcp Y (ferromagnetic in r²SCAN, unlike the real metal; the moments lower that metal by about 40 meV per Y atom) and hcp Sc (ferromagnetic in r²SCAN, unlike the real metal; the moments lower that metal by about 40 meV per Sc atom).", "Our list of phases has no other structure of this formula, so none was compared.", "r²SCAN can give a metal moments that are too large, or that the real one lacks, and can choose the wrong order."], "values": {"formation_energy_eV_per_atom": 0.094, "energy_above_hull_meV_per_atom": 94, "cohesive_energy_eV_per_atom": 3.96, "band_gap_eV": 0.0, "states_at_fermi_level_per_eV_per_atom": 1.04, "unenhanced_sommerfeld_coefficient_mJ_per_K2_per_mol_of_atoms": 2.45, "density_g_per_cm3": 3.45, "volume_Å3_per_atom": 27.69, "magnetic_order": "antiferromagnetic", "kind_of_order_is_decided_in_this_method": true, "net_moment_μB_per_formula_unit": 0.0, "dimensions_of_bonding": 3, "is_polar": false, "nearest_neighbours_Å": {"Y–Sc": 3.31, "Sc–Sc": 3.34}, "neighbours": {"Y": "11 Sc at 3.31 to 3.46 Å and 1 Y at 3.43 Å [cuboctahedron]", "Sc1": "4 Y at 3.37 Å and 8 Sc (2 at 3.37, 2 at 3.39 and 4 at 3.42 Å) [cuboctahedron]", "Sc2": "7 Sc at 3.34 to 3.48 Å and 5 Y (1 at 3.34, 2 at 3.45 and 2 at 3.46 Å) [cuboctahedron]", "Sc3": "4 Y (1 at 3.31, 1 at 3.35 and 2 at 3.43 Å) and 8 Sc at 3.34 to 3.44 Å [cuboctahedron]"}, "lowest_mixture_of_other_formulas": [{"formula": "Sc", "share_of_atoms": 0.714}, {"formula": "Y", "share_of_atoms": 0.286}], "energy_above_that_mixture_meV_per_atom": 94}, "structure": {"cell": {"a": 10.675, "b": 4.89, "c": 7.494, "beta": 97.74}, "sites": [["Y", "4i", 0.4298, 0, 0.28], ["Sc", "2a", 0, 0, 0], ["Sc", "4i", 0.1478, 0, 0.4271], ["Sc", "4i", 0.2872, 0, 0.8541]], "relaxed_in": "r²SCAN", "before_relaxation": {"source": "a calculated one from the Alexandria database", "space_group": "C2/m", "cell": {"a": 10.566, "b": 4.733, "c": 7.525, "beta": 98.34}, "sites": [["Y", "4i", 0.4282, 0, 0.281], ["Sc", "2a", 0, 0, 0], ["Sc", "4i", 0.1453, 0, 0.4292], ["Sc", "4i", 0.2862, 0, 0.8567]]}}, "run_times": {"relaxation_and_ground_state": ["The learned potential PET-MAD, first guess at the structure, which DFT may not use (7 atoms): 10 s on 4 vCPUs (Intel Xeon).", "r²SCAN single point, 13 runs (7 atoms): from 11 s (200 k-points, light settings) to 3.5 min (200 k-points, spin-polarised, light settings) on 4 vCPUs (AMD EPYC), summing to 12 min.", "r²SCAN single point, 23 runs (spin-polarised): from 12 s (14 atoms, 100 k-points, light settings) to 39 s (14 atoms, 240 k-points) on 16 vCPUs (AMD EPYC), summing to 8.6 min.", "r²SCAN relaxation, 3 runs (spin-polarised): from 25 s (14 atoms, 108 k-points, 5 steps) to 36 s (7 atoms, 200 k-points, 7 steps) on 16 vCPUs (AMD EPYC), summing to 87 s.", "r²SCAN single point with band energies (14 atoms, 240 k-points, bands at 182 k-points, spin-polarised): 72 s on 16 vCPUs (AMD EPYC).", "Together these used 3.8 vCPU-hours."]}}